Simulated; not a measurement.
{"formula": "Dy3WO6(BO3)", "space_group": "P6_3", "property": "Bader charges", "method": {"name": "r²SCAN, with Bader's analysis of the density", "program": "our DFT code", "known_error": "In our tests on ten compounds of lanthanides with 4f in the core, our DFT code's charge on the lanthanide was 0.03 to 0.08 e higher than VASP's, and no other element's differed by more."}, "notes": ["Sites are numbered by element in the order of the structure's list, and are given only where an element's atoms differ by 0.05 e or more.", "A Bader charge is not an oxidation state: in a salt it's usually smaller, and in an alloy it also counts how the atoms share the space.", "Our own script averages the atoms' charges, and gives any maximum of the density on a bond between two like atoms of a non-metal or metalloid to those atoms.", "The values leave out spin–orbit coupling.", "The remaining notes are on the crystal's structure and ground state.", "Dy is calculated as trivalent, with its 4f electrons held in the core, so their moment and levels are left out. Its PAW file is pslibrary's, regenerated with an added f projector that was set by agreement with VASP.", "The gap in r²SCAN is usually too narrow, but the 4f levels that are left out, above all Pr's and Tb's, can really lie inside a wide gap, and make the real one narrower still.", "The ground state's values with spin–orbit coupling are our DFT code's without it, plus the changes that VASP finds in r²SCAN, since our DFT code can't add it with our PAW files that hold 4f electrons in the core."], "structure": {"cell": {"a": 8.443, "c": 5.335}, "sites": [["Dy", "6c", 0.083, 0.358, 0], ["W", "2b", "1/3", "2/3", 0.458], ["B", "2a", 0, 0, 0.3348], ["O", "6c", 0.0543, 0.182, 0.3444], ["O", "6c", 0.1328, 0.6183, 0.2234], ["O", "6c", 0.1974, 0.7321, 0.6661]], "relaxed_in": "r²SCAN", "starting_structure": "a calculated one from the Materials Project"}, "values": {"mean_charges_e": {"Dy": 2.27, "W": 3.11, "B": 2.4, "O": -1.37}, "charges_of_unlike_sites_e": {"O1": -1.56, "O2": -1.31, "O3": -1.23}, "mean_basin_volumes_Å3": {"Dy": 13.1, "W": 8.8, "B": 1.4, "O": 12.8}}, "ground_state": {"method": "r²SCAN", "program": "our DFT code", "energy_above_hull_meV_per_atom": 9, "magnetic_order_without_4f_moments": "none"}, "run_times": {"this_property": ["Our DFT code, r²SCAN single point with Bader charges (28 atoms, 175 k-points): 18 s on 16 vCPUs (AMD EPYC)."]}}